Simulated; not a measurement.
{"formula": "Ba2Mg12Si7", "space_group": "P-3", "property": "relaxed structure and formation energy", "method": {"name": "r²SCAN", "program": "dft", "known_error": "On alloys and other crystals with few anions or none in our tests, it missed measured formation enthalpies by 0.05 eV per atom and volumes by 1.5% on average. Its competing phases and elements may have used one too. Put on one zero, their energies agreed within 0.13 meV per atom in nine of ten, but about one magnetic run in fifty ended in another state."}, "notes": ["A learned potential took the relaxation's first steps, and DFT finished it. No distortion of lower symmetry was looked for, except any that an order of spins or orbitals brings, so the crystal may be unstable against one.", "The hull is built from a list of measured and predicted phases of these elements, in the same method. Most of those were relaxed by a learned potential and then loosely by DFT, which in a few left the potential's cell as it was.", "A label such as Mg1 counts that element's sites, in the structure's order.", "The formation energy is relative to bcc Ba, hcp Mg and diamond Si."], "caution": "Some of these results are doubtful; see the notes after them.", "values": {"formation_energy_eV_per_atom": -0.277, "energy_above_hull_meV_per_atom": 15, "cohesive_energy_eV_per_atom": 3.0, "band_gap_eV": 0.35, "gap_is_direct": false, "least_direct_gap_eV": 0.5, "density_g_per_cm3": 2.72, "volume_Å3_per_atom": 22.15, "magnetic_order": "none", "dimensions_of_bonding": 3, "is_polar": false, "nearest_neighbours_Å": {"Mg–Si": 2.66, "Ba–Si": 3.46}, "neighbours": {"Ba": "6 Si (3 at 3.46 and 3 at 3.47 Å) and 12 Mg at 3.63 to 3.95 Å", "Mg1": "4 Si at 2.73 to 2.83 Å, 5 Mg at 3.06 to 3.24 Å and 3 Ba (1 at 3.63, 1 at 3.66 and 1 at 3.82 Å)", "Mg2": "4 Si at 2.66 to 2.92 Å, 7 Mg at 3.06 to 3.34 Å and 1 Ba at 3.95 Å", "Si1": "6 Mg at 2.66 Å", "Si2": "7 Mg at 2.73 to 2.92 Å and 2 Ba at 3.46 and 3.47 Å"}, "lowest_mixture_of_other_formulas": [{"formula": "Ba5Mg19Si12", "space_group": "P-62m", "share_of_atoms": 0.686, "formation_energy_eV_per_atom": -0.332, "structure_is_by_analogy": true}, {"formula": "Mg2Si", "space_group": "Fm-3m", "share_of_atoms": 0.314, "formation_energy_eV_per_atom": -0.204, "structure_is_from": "the Materials Project"}], "energy_above_that_mixture_meV_per_atom": 15}, "structure": {"cell": {"a": 11.033, "c": 4.412}, "sites": [["Ba", "2d", "1/3", "2/3", 0.2426], ["Mg", "6g", 0.0509, 0.4291, 0.7481], ["Mg", "6g", 0.1111, 0.2542, 0.2402], ["Si", "1a", 0, 0, 0], ["Si", "6g", 0.1123, 0.7038, 0.7446]], "relaxed_in": "r²SCAN", "before_relaxation": {"source": "a calculated one from the Alexandria database", "space_group": "P-3", "cell": {"a": 11.061, "c": 4.427}, "sites": [["Ba", "2d", "1/3", "2/3", 0.2427], ["Mg", "6g", 0.051, 0.4294, 0.7489], ["Mg", "6g", 0.1115, 0.2548, 0.2437], ["Si", "1a", 0, 0, 0], ["Si", "6g", 0.1131, 0.7045, 0.7449]]}}, "notes_on_the_results": {"notes": ["With a gap as narrow as this crystal's, r²SCAN can put the wrong valley lowest, as it does in Ge.", "Another structure of this formula, one built by analogy with a form of Ba₂Mg₁₂Pt₇, in space group P-6, lies 10 meV per atom below the crystal. That structure has a formation energy of −0.287 eV per atom and 21.9 Å³ per atom, and is listed with 21 atoms in its primitive cell. On its own mesh of k-points, that structure's gap is 0.1 eV in r²SCAN (a full calculation, which looks between those k-points, may find it up to 1 eV narrower, or closed).", "The relaxed crystal is itself among the listed phases, one from Alexandria.", "No moments survive from a start with parallel spins.", "The band gap is indirect, from Γ to L. The least direct gap lies at M.", "In r²SCAN, a gap as narrow as this crystal's is often half the real one, or less."]}, "run_times": {"relaxation_and_ground_state": ["The learned potential PET-MAD, first guess at the structure, which DFT may not use (21 atoms): 11 s on 4 vCPUs (Intel Xeon).", "r²SCAN single point (21 atoms, 24 k-points, spin-polarised): 24 s on 4 vCPUs (AMD EPYC).", "r²SCAN single point (21 atoms, 84 k-points): 10 s on 16 vCPUs (AMD EPYC).", "r²SCAN relaxation (21 atoms, 45 k-points, 5 steps): 11 s on 16 vCPUs (AMD EPYC).", "r²SCAN single point with band energies, 2 runs (21 atoms, 60 k-points): 14 s (bands at 77 k-points) and 25 s (bands at 87 k-points) on 16 vCPUs (AMD EPYC).", "Together these used 18 vCPU-minutes."]}}